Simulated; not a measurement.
{"formula": "BaSnGe", "space_group": "P3m1", "property": "spin–orbit splittings at the band edges", "method": {"name": "r²SCAN with spin–orbit coupling", "program": "dft", "known_error": "In our tests on 11 semiconductors with no atom heavier than tellurium, r²SCAN's split-off energies were typically 5% under the measured ones (in Carrier and Wei, arXiv:cond-mat/0403409), while its gaps are usually too narrow, and its spin splittings have had only one test against measurement (Sakano et al., arXiv:1205.3005)."}, "notes": ["The bands, and so the gap, were made self-consistent with spin–orbit coupling, with no atom moved.", "Coordinates of k are in the reciprocal axes of the conventional cell."], "caution": "The crystal's structure or ground state is in some doubt; see the notes after the results.", "structure": {"cell": {"a": 4.467, "c": 5.551}, "sites": [["Ba", "1a", 0, 0, 0], ["Sn", "1b", "1/3", "2/3", 0.4406], ["Ge", "1c", "2/3", "1/3", 0.6339]], "relaxed_in": "r²SCAN", "starting_structure": "a calculated one from the Alexandria database"}, "values": {"r²SCAN_gap_without_the_coupling_eV": 0.08, "r²SCAN_gap_with_the_coupling_eV": 0.06, "valence_top_at": "near k = (0.09, 0.01, 0.38)", "conduction_bottom_at": "near k = (0.1, 0, 0.37)", "valence_spin_splitting_meV": 37, "conduction_spin_splitting_meV": 96}, "ground_state": {"method": "r²SCAN", "program": "dft", "energy_above_hull_meV_per_atom": 11, "magnetic_order": "none"}, "notes_on_the_results": {"notes": ["Without the coupling, neither edge is a threefold level that lies clear of the other bands, so no split-off energy is given.", "Spins at the valence edge: the band's two branches lie 37 meV apart. The edge is a valley away from the k-points at which time reversal makes them meet, so it has no linear coefficient.", "Spins at the conduction edge: the band's two branches lie 96 meV apart. The edge is a valley away from the k-points at which time reversal makes them meet, so it has no linear coefficient. Of such points the band comes nearest to the edge at M, 11 meV higher, near which its branches part by 2αk, with α of 0.35 eV Å along [0 1 0] and next to nothing across it.", "The remaining notes are on the crystal's structure and ground state.", "In r²SCAN, a gap as narrow as this crystal's is often half the real one, or less."]}, "run_times": {"this_property": ["r²SCAN+SOC single point with band energies (3 atoms, 144 k-points, with a search for the band edges over many further k-points): 49 s on 4 vCPUs (AMD EPYC)."]}}